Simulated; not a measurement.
{"material": "amorphous SiO₂/largely crystalline HfO₂ with an oxide layer of 75% Dy and 25% Ta", "family": "dipole layers between amorphous silica and largely crystalline hafnia", "design": {"dopant": "Dy", "codopant": "Ta", "share": 25}, "added_cations_1e14_per_cm2": {"Dy": 5.44, "Ta": 1.81}, "method": "Learned potentials made this structure. NEP89 quenched the two films, and PET-MAD relaxed them, and then, with every mass set to 25 u, melted the middle of the stack at 5000 K, held it at 3200 K for 4.5 ps, cooled it to 1400 K in 9 ps and then to 100 K, and relaxed it. r²SCAN in our DFT code at 500 eV (PAW, Γ point, dipole correction) then relaxed it for up to 12 steps, towards 0.12 eV/Å. Atoms tagged 0 stayed where the potentials put them, and those tagged 2 moved as one body. The undoped stacks' and crystalline oxides' values were calculated beforehand in our DFT code, with the same PAW files. A threshold shift is the vacuum step of a blank, which is the same stack with a layer of HfO₂, less this stack's. The learned potential is poor for open 4f shells, so it melted Y in place of Dy, and only the DFT relaxation tells the two apart. There Dy is trivalent, with its 4f electrons held in the core, so their levels are left out of the gap.", "check_against_measurements": {"summary": "This method missed its check against measured shifts twice. At first, against the stack with no layer, only three of La, Al, Y, Mg and Sc had the right sign, where four were asked. The blank was brought in after that, and Ti, Ta, Sr and three lanthanides were tried, the last with Y standing in for them in the melt. Differences between layers were then 0.32 V off (root mean square), where 0.25 was allowed and predicting no change gives 0.44. Against the blank, ten of the 11 shifts were too negative, and two of the three measured as positive weren't reproduced. The most negative shift was about twice the largest reported for it, and for the four new elements with negative measured shifts, differences were no better than predicting none. So the check supports a large change's direction, and not its size. Most measured doses are unknown, and two values are inferred from abstracts. The other elements, and the gap, thickness and energy, are unchecked.", "properties": {"threshold shift": {"bar": "missed, with differences between layers 0.32 V off, where 0.25 was allowed and predicting no change gives 0.44, and two of three measured positive shifts not reproduced", "least_change_taken_as_resolved": "0.75 V"}}}, "limits": "There is no silicon channel, gate metal or fixed charge, and the layer was put at the interface by hand. The potentials have no explicit long-range electrostatics. PET-MAD's energies favour large dipoles more than r²SCAN's do, so it probably exaggerates differences between layers. The slab's free faces can set its gap. The melt's height is fixed by an assumed volume for each oxide, which the added thickness mostly repeats.", "caution": "Some of these results are doubtful; see the notes after them.", "zero_of_the_shifts": "The blank only adds HfO₂ to HfO₂, which should shift nothing, yet its vacuum step lies 0.26 ± 0.05 V from that of the stack with no layer, for an unknown cause. So the zero of these shifts is unsure by about that much, and those from the blank were mostly more negative than the measured ones.", "cells": 127, "threshold_shift_V": {"mean": -0.302, "standard_error": 0.072}, "added_thickness_angstrom": {"mean": 2.724, "standard_error": 0.023}, "slab_gap_r2SCAN_plus_HSE06_opening_eV": {"mean": 4.969, "standard_error": 0.046}, "energy_per_cation_from_crystalline_oxide_eV": {"mean": -0.086, "standard_error": 0.029}, "single_cells_shifts_V": [1.77, -1.54, 0.96, -1.18, -0.17, 1.81, -0.02, -1.41, -0.41, -0.73, -0.84, -1.02, 0.01, -1.15, 0.51, -0.09, -0.35, -0.48, 0.18, 0.66, -0.61, -0.27, -0.42, -1.25, 0.75, 0.2, -1.22, -1.34, -0.96, 0.18, 0.56, -0.87, 0.04, -0.09, 1.06, -0.8, -0.14, 0.41, 0.27, 0.53, -0.28, -0.22, -0.16, -0.34, 0.93, 0.01, -0.35, 0.91, -0.62, -0.02, -1.06, -0.74, -1.27, 0.02, -0.57, -0.55, -0.61, 1.03, 1.33, -0.66, -0.39, -0.2, -0.37, -1.13, -1.86, 0.01, -1.04, 0.85, -0.51, 0.1, 1.54, -0.06, -0.83, 0.7, -0.47, -0.03, -0.36, -0.06, -0.46, -0.17, -1.23, -0.09, -0.42, 0.15, -1.01, -0.47, -0.55, -0.74, 0.15, 0.77, -0.12, -0.43, -0.59, -0.25, -0.23, -2.37, 0.29, -1.59, -2.1, -1.96, 0.21, 0.07, -2.54, 0.74, -0.09, 0.11, -1.78, -0.35, -0.92, -0.4, -0.32, -0.88, -0.23, 0.8, 0.88, -1.51, -0.31, 0.17, -0.85, 0.25, -0.57, 0.9, -0.42, -0.66, -2.0, -0.79, 0.39], "report": "Means over 127 cells, each ± its standard error. Of its oxygens, 40% also bind Si and 56% Hf. Its depths have a standard deviation of 1.9 Å.\nTa: effective coordination number 4.8, with Ta–O bonds of 1.93 Å. Of its oxygens, 21% also bind Si and 52% Hf. Its depths have a standard deviation of 1.4 Å.\nAgainst the stack with no layer, Si–O–Si bridges change by −1.7 ± 0.2 a cell, and oxygens on just one Si by +3.4 ± 0.4. Against the blank, whose HfO₂ itself opens about two bridges, they change by +0.4 ± 0.2 and −0.7 ± 0.4.\nThickness added to the stack with no layer: +2.72 ± 0.02 Å. The melt was held 2.83 Å taller, by an assumed 39.0 Å³ for each added cation with its oxygen, so this thickness mostly repeats an input.\nGap of the whole slab: 4.97 ± 0.05 eV, against 5.09 in the blank. It is r²SCAN's mean of 3.93 eV, plus the 1.04 eV that HSE06 adds in 4 of the cells.\nIn r²SCAN the highest filled state lies 95% on O, with 26% in the two unmelted outer layers. In r²SCAN the lowest empty state lies 41% on O, 30% on Hf, 22% on Ta, with 42% in the two unmelted outer layers. A state's shares are as our DFT code divides it among the atoms, and another division would give other shares.\nEnergy to take in a cation from Dy₂O₃ (space group 206, relaxed in r²SCAN in VASP) and Ta₂O₅ (space group 15, relaxed in r²SCAN in VASP): −0.09 ± 0.03 eV. It includes what the fast quench leaves in the glass.\nThe learned potential is poor for open 4f shells, so it melted Y in place of Dy, and only the DFT relaxation tells the two apart. There Dy is trivalent, with its 4f electrons held in the core, so their levels are left out of the gap.\nr²SCAN's root mean square force on the melted atoms was 0.18 eV/Å before it relaxed them. The largest force left in a cell has a median of 0.10 eV/Å, and is at most 2.17.", "notes_on_the_results": {"known_limit": "Where our DFT code holds a lanthanide's 4f shell in the core, it uses pslibrary's PAW files with an added f projector. That projector was set by agreement with VASP, so a repeat in VASP isn't wholly independent. "}, "run_times": ["melt and quench of 2 cells with the learned potential PET-MAD, 64 runs (166 atoms): 2,088 to 6,981 s each on 4 vCPUs (AMD EPYC, Intel Xeon).", "r²SCAN relaxation in our DFT code, 127 runs (166 atoms): 126 to 1,321 s each on 16 vCPUs (AMD EPYC, Intel Xeon).", "HSE06 single point in our DFT code, 4 runs (166 atoms): 553 to 970 s each on 16 vCPUs (AMD EPYC, Intel Xeon)."]}